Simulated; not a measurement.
{"formula": "Ti2CoIr2PdAl2", "space_group": "P-4m2", "property": "Bader charges", "method": {"name": "r²SCAN, with Bader's analysis of the density", "program": "our DFT code", "known_error": "In our tests on over 100 crystals, our DFT code's and VASP's mean charges of an element differed by 0.01 e in the median, and by about 0.3 e at most, in perchlorates, where our DFT code's match a calculation with all the electrons."}, "notes": ["Sites are numbered by element in the order of the structure's list, and are given only where an element's atoms differ by 0.05 e or more.", "A Bader charge is not an oxidation state: in a salt it's usually smaller, and in an alloy it also counts how the atoms share the space.", "Our own script averages the atoms' charges, and gives any maximum of the density on a bond between two like atoms of a non-metal or metalloid to those atoms.", "Electrons between the atoms, as in an electride, count as an atom's unless the density has a maximum there.", "The values leave out spin–orbit coupling.", "The remaining notes are on the crystal's structure and ground state.", "r²SCAN puts the magnetic metals Cr, Fe and Co too low in energy beside many of their compounds, so one that has been made can seem unstable, most of all where that element is among its competing phases.", "r²SCAN can give a metal moments that are too large, or that the real one lacks, and can choose the wrong order."], "values": {"mean_charges_e": {"Ti": 1.53, "Co": -0.6, "Ir": -2.62, "Pd": -1.1, "Al": 1.94}, "charges_of_unlike_sites_e": {"Ir1": -2.79, "Ir2": -2.45}, "mean_basin_volumes_Å3": {"Ti": 8.9, "Co": 14.4, "Ir": 25.2, "Pd": 18.2, "Al": 5.8}}, "structure": {"cell": {"a": 4.272, "c": 6.155}, "sites": [["Ti", "2g", 0, 0.5, 0.2403], ["Co", "1a", 0, 0, 0], ["Ir", "1b", 0.5, 0.5, 0], ["Ir", "1d", 0, 0, 0.5], ["Pd", "1c", 0.5, 0.5, 0.5], ["Al", "2g", 0, 0.5, 0.7553]], "relaxed_in": "r²SCAN", "starting_structure": "a calculated one from the Open Quantum Materials Database"}, "ground_state": {"method": "r²SCAN", "program": "our DFT code", "energy_above_hull_meV_per_atom": 14, "magnetic_order": "antiferromagnetic"}, "run_times": {"this_property": ["Our DFT code, r²SCAN single point with Bader charges (16 atoms, 384 k-points, spin-polarised): 75 s on 16 vCPUs (Intel Xeon)."]}}